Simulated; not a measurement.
{"formula": "Ba2SrIrO6", "space_group": "Fm-3m", "property": "refractive index and optical absorption", "method": {"name": "r²SCAN by independent particles, moved to HSE06's gap, without excitons, local fields, phonons or spin–orbit coupling", "program": "dft", "known_error": "We have no test on magnets, and in our tests on 54 other crystals with direct gaps over 1.2 eV, it missed the refractive index measured below the gap by 3% on average."}, "notes": ["Spin–orbit coupling, which is left out, may change the gap and this spectrum.", "The onsets share the error of HSE06's gap. In our one test on a magnet of a 4d or 5d metal HSE06's gap was about 2 eV wider than the measured one, and in 44 magnetic insulators of 3d metals it missed by 0.7 eV on average.", "The remaining notes are on the crystal's structure and ground state.", "A real form can lie above another if it is made at high pressure or temperature. DFT can also misrank two forms, as r²SCAN puts rutile above anatase, and hcp Co above bcc.", "The magnetic orders were compared without spin–orbit coupling, which is strong on Ir, and can change which is lowest.", "r²SCAN can choose the wrong magnetic order, or give one to a crystal that really has none."], "caution": "Some of these results are doubtful; see the notes after them.", "values": {"refractive_index_at_long_wavelengths": 2.29, "electronic_permittivity": 5.23, "refractive_index_at_589_nm": 2.65, "abbe_number": null, "onset_of_direct_absorption_at_1_per_μm_eV": 2.33, "onset_above_band_gap_eV": 0.55, "onset_of_direct_absorption_at_10_per_μm_eV": 2.42, "direct_absorption_at_589_nm_per_μm": 0.35, "efficiency_of_an_ideal_solar_cell_0.5_μm_thick_by_direct_absorption_percent": 14.4}, "structure": {"cell": {"a": 8.567}, "sites": [["Ba", "8c", 0.25, 0.25, 0.25], ["Sr", "4a", 0, 0, 0], ["Ir", "4b", 0.5, 0.5, 0.5], ["O", "24e", 0.2758, 0, 0]], "relaxed_in": "r²SCAN", "starting_structure": "a measured one from the Crystallography Open Database"}, "ground_state": {"method": "r²SCAN", "program": "dft", "energy_above_hull_meV_per_atom": 10, "magnetic_order": "antiferromagnetic", "kind_of_order_is_decided_in_this_method": false}, "notes_on_the_results": {"notes": ["Every transition is moved up by 1.16 eV, which makes the least direct gap 1.93 eV, as in HSE06. The band gap in HSE06 is 1.78 eV, and without phonons nothing is absorbed between the two.", "The transition across r²SCAN's least direct gap is weak: its Kane energy 2|p|²/m is 0.03 eV, as a mean over polarisations. That is summed over the 2 transitions within about 0.03 eV of the lowest. The first transition at that point whose mean Kane energy is 1 eV or more lies 1.72 eV higher.", "Direct absorption that is under 1 per μm, but can still matter in a thick piece, begins at the least direct gap of 1.93 eV.", "The polarisations' onsets lie close together: their spread, from where one reaches 1 per μm to where all do, is 0.02 eV.", "Up to 9 eV, the mean ε₂, smoothed, has peaks of 6.7 at 2.6 eV, 8.6 at 3.9 eV, 1.1 at 5.2 eV and 6.4 at 7.5 eV.", "Light of 589 nm lies above the direct gap, so the index there is the real part of a complex one, which we haven't tested and which can change fast with the wavelength. The mean index rises by 0.5320 from 656 to 486 nm, for an Abbe number of 3.1, which doesn't count, since the crystal absorbs at or near those wavelengths.", "Sunlight (AM1.5G) offers 20.2 mA/cm² above the band gap of 1.78 eV, of which a film 500 nm thick on a mirror, with no reflection at its front, absorbs 10.7. With only the radiative loss of a perfect absorber with that gap, a film's efficiency would be 14.4%. That is as uncertain as the absorption near the edge.", "The shift exceeds the gap that it corrects, so the strength of the absorption near the edge is uncertain. Where that absorption is strong, the index is uncertain too, even at long wavelengths. In a magnet one shift for all transitions is crude, and those within an ion's own shell, which colour many such crystals, are missing. Its magnetic order, with its orbitals, has less symmetry than the given structure, and so adds to any difference between polarisations. Domains, or warmth, would average that part out. If p, d or f levels of Ir form a band edge, spin–orbit coupling mixes them, which can brighten a weak or forbidden transition, though not one that parity forbids.", "The order of its spins splits polarisations that the given structure makes alike, so the spread of the onsets is unsure, and the birefringence may owe something to that order.", "The remaining notes are on the crystal's structure and ground state.", "The crystal's relaxation began in space group R-3m with 10 atoms in the primitive cell, and ended within 0.03 Å of the higher symmetry of space group Fm-3m.", "The crystal lies 10 meV per atom above another structure of this formula, one from our own calculations in space group C2/m.", "The magnetic order is undecided, since the states that were compared may fill their orbitals differently.", "Without a U, the gap in r²SCAN of a compound with moments on an open d shell can be several times too narrow."]}, "run_times": {"this_property": ["HSE06 single point with band energies (20 atoms, 24 k-points, bands at 2 k-points, spin-polarised): 3.6 min on 16 vCPUs (AMD EPYC).", "r²SCAN single point with independent-particle optics, 2 runs (20 atoms, 108 k-points, spin-polarised): 22 s (1 k-point for the optics, 67 empty bands) and 23 min (105 empty bands) on 16 vCPUs (AMD EPYC).", "Together these used 7.1 vCPU-hours."]}}